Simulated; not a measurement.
{"formula": "In3AsSe6", "space_group": "P-1", "property": "effective masses", "method": {"name": "r²SCAN+rVV10 without spin–orbit coupling or phonons, as the bare bands' conductivity masses, averaged over each edge's carriers at 300 K", "program": "The DFT code and BoltzTraP2 26.3.1", "known_error": "In our tests against HSE06 with spin–orbit coupling, r²SCAN's mean masses were 8% off for the electrons of 12 semiconductors and 13% off for the holes of nine, which were mostly too light."}, "notes": ["A carrier's mass is the harmonic mean over directions.", "The distance to the next band is the least at one k-point, among the states within 0.1 eV of the edge.", "Coordinates of k are in the reciprocal axes of the conventional cell."], "caution": "The crystal's structure or ground state is in some doubt; see the notes after the results.", "values": {"electron_mass_mₑ": 0.34, "electron_masses_by_direction_mₑ": {"at 12° from [1−10]": 0.26, "at 35° from the normal to the bc plane": 0.35, "at 15° from the normal to the ab plane": 0.46}, "electron_density_of_states_mass_mₑ": 0.52, "effective_density_of_conduction_states_at_300_K_per_cm3": 9.3e+18, "conduction_bottom_at": "near k = (0, −0.13, 0.03)", "distance_to_the_next_conduction_band_eV": 0.01, "hole_mass_mₑ": 0.71, "hole_masses_by_direction_mₑ": {"at 34° from [10−1]": 0.38, "at 22° from [101]": 0.68, "at 3° from the normal to the ac plane": 7.5}, "hole_density_of_states_mass_mₑ": 1.8, "effective_density_of_valence_states_at_300_K_per_cm3": 6.1e+19, "valence_top_at": "near k = (0.24, −0.58, 0.15)", "distance_to_the_next_valence_band_eV": 0.35}, "structure": {"cell": {"a": 4.043, "b": 11.41, "c": 12.851, "alpha": 108.5, "beta": 92.4, "gamma": 102.27}, "sites": [["In", "2i", 0.0411, 0.1721, 0.1185], ["In", "2i", 0.2369, 0.6769, 0.2775], ["In", "2i", 0.347, 0.6409, 0.6429], ["As", "2i", 0.1261, 0.0899, 0.7663], ["Se", "2i", 0.0459, 0.192, 0.3383], ["Se", "2i", 0.2651, 0.5461, 0.4054], ["Se", "2i", 0.2572, 0.9506, 0.0939], ["Se", "2i", 0.2898, 0.3358, 0.8579], ["Se", "2i", 0.2704, 0.9144, 0.3806], ["Se", "2i", 0.3694, 0.6657, 0.8599]], "relaxed_in": "r²SCAN+rVV10", "starting_structure": "a calculated one from the Alexandria database"}, "ground_state": {"method": "r²SCAN+rVV10", "program": "dft", "energy_above_hull_meV_per_atom": 35, "magnetic_order": "none"}, "notes_on_the_results": {"notes": ["The remaining notes are on the crystal's structure and ground state.", "The crystal's relaxation moved far from the starting structure.", "The crystal's strongest bonds, judged by their lengths, formed layers before its relaxation, and now form a three-dimensional network.", "At its size, the gap in r²SCAN+rVV10 is typically 20 to 40% too narrow, by our tests, and can be under half the real one."]}, "run_times": {"this_property": ["r²SCAN+rVV10 single point with band energies, 6 runs (20 atoms, 20 k-points): from 13 s (bands at 2 k-points) to 94 s (bands at 320 k-points) on 16 vCPUs (AMD EPYC), summing to 5.2 min.", "BoltzTraP2, band interpolation and Boltzmann transport (20 atoms, 4 bands, 552 irreducible k-points): 7 s on 4 vCPUs (AMD EPYC).", "Together these used 84 vCPU-minutes."]}}